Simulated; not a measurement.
{"formula": "Ba2ErCu3O6", "space_group": "P4/mmm", "property": "orbital make-up of the electronic states", "method": {"name": "r²SCAN+U (U = 3 eV on Cu), with Löwdin's projections of the states", "program": "our DFT code", "known_error": "In our tests on eleven compounds of Cr to Ni, VASP's U, which acts on other orbitals than our DFT code's, gave the d states 1 to 9 points more of the valence edge, in one made the lowest empty state another band's, and moved the d states' centre up by up to 0.4 eV and the anion's p down by up to 0.6 in the five where those were compared, while another choice of orbitals often changes a share by 10 to 60% of itself."}, "notes": ["Our DFT code projects the states on free atoms' orbitals, made orthogonal by Löwdin's method, and our own script averages over energy, so counts and shares are approximate.", "A shell's centre is the mean energy of the middle 80% of its filled states, over all its element's atoms, and its marks are the means around their 10% and 90% points. Its count includes its share of the bonds, so a formally empty shell has one too.", "What a shell has below the lowest energy that is counted, as in the 2s bands of N, O and F, is left out, so its count can be short.", "Energies are from the valence-band top, and states are counted down to −12 eV, or −17 for Ba 5p. A shell may have gaps between its marks, so its centre is a mean and needn't be a level. Weight in a distant band can pull a mark far out, and the centre too.", "The U lowers the filled states of the shell that it acts on and raises the empty ones, so these figures depend on its size.", "The shares of the highest filled and the lowest empty state are means over any states that are degenerate with them. Those within 0.3 eV can differ, since a flatter band nearby can outweigh that state.", "The rest of the states lies in shells that aren't named, such as most elements' outer s, or in no orbital, as between the atoms. Most metals' empty p shells aren't projected on, so their neighbours' counts and shares take in part of that weight.", "The empty d shell of Ba is projected on for the shares, and not for the counts.", "The d shells of Ba and Er are wide enough to take in part of the neighbours' states, so their weight in the filled states can be too high.", "These states are calculated without spin–orbit coupling, which would split Ba 5p.", "The remaining notes are on the crystal's structure and ground state.", "Er is calculated as trivalent, with its 4f electrons held in the core, so their moment and levels are left out. Its PAW file is pslibrary's, regenerated with an added f projector that was set by agreement with VASP.", "In our tests on ten oxides and oxychlorides of divalent Cu, the gap in r²SCAN with a U missed measured ones by 0.4 eV on average, and was from 1.0 too narrow to 0.4 too wide.", "r²SCAN+U can choose the wrong magnetic order, or give one to a crystal that really has none."], "caution": "The crystal's structure or ground state is in some doubt; see the notes after the results.", "structure": {"cell": {"a": 3.841, "c": 11.858}, "sites": [["Ba", "2g", 0, 0, 0.3044], ["Er", "1a", 0, 0, 0], ["Cu", "1d", 0.5, 0.5, 0.5], ["Cu", "2h", 0.5, 0.5, 0.1354], ["O", "2h", 0.5, 0.5, 0.3472], ["O", "4i", 0, 0.5, 0.1181]], "relaxed_in": "r²SCAN+U (U = 3 eV on Cu)", "starting_structure": "a calculated one from the Open Quantum Materials Database"}, "values": {"filled_shells": {"Ba 5p": {"electrons_per_atom": 5.9, "centre_eV": -11.44, "lower_mark_eV": -11.7, "upper_mark_eV": -10.4}, "Er 5d": {"electrons_per_atom": 1.2, "centre_eV": -3.75, "lower_mark_eV": -6.2, "upper_mark_eV": -1.8}, "Cu 3d": {"electrons_per_atom": 9.4, "centre_eV": -3.47, "lower_mark_eV": -5.6, "upper_mark_eV": -1.3}, "O 2p": {"electrons_per_atom": 5.2, "centre_eV": -2.71, "lower_mark_eV": -5.6, "upper_mark_eV": -0.8}}, "shares_within_0.3_eV_of_the_valence_band_top_percent": {"O 2p": 63, "Cu 3d": 30, "Ba 5d": 3, "the rest": 4}, "shares_within_0.3_eV_of_the_conduction_band_bottom_percent": {"Cu 3d": 67, "O 2p": 19, "Er 5d": 1, "the rest": 14}, "shares_of_the_highest_filled_state_percent": {"O 2p": 67, "Cu 3d": 28, "Ba 5d": 1, "the rest": 4}, "shares_of_the_lowest_empty_state_percent": {"Cu 3d": 69, "O 2p": 14, "Er 5d": 1, "the rest": 16}}, "ground_state": {"method": "r²SCAN+U", "program": "our DFT code", "energy_above_hull_meV_per_atom": 0, "magnetic_order_without_4f_moments": "antiferromagnetic"}, "notes_on_the_results": {"notes": ["The highest energy at which Ba 5p holds most of the states is −10.92 eV, and the next band begins 3.60 eV above that.", "The remaining notes are on the crystal's structure and ground state.", "The electrons with a U may settle in several states, and this is the lowest that a search found in this cell."]}, "run_times": {"this_property": ["Our DFT code, r²SCAN+U single point with density of states, 2 runs (24 atoms, 108 k-points, 500-point k-mesh for the density of states, spin-polarised): 45 to 52 s each on 16 vCPUs (AMD EPYC).", "Of these, the runs added for the analysis of the shells (methods run: r²SCAN+U) used 12 vCPU-minutes.", "Of these, the runs added for the analysis of the band edges (methods run: r²SCAN+U) used 14 vCPU-minutes.", "A calculation may also rest on runs that weren't added for it."]}}